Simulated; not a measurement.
{"formula": "FeCu3", "space_group": "P4/mmm", "property": "relaxed structure and formation energy", "method": {"name": "r²SCAN", "program": "dft", "known_error": "On magnetic metals in our tests, it missed measured formation enthalpies by 0.08 eV per atom and volumes by 2% on average. Its competing phases and elements may have used any of our builds. Put on one zero, their energies agreed within 0.13 meV per atom in nine of ten, but about one magnetic run in fifty ended in another state."}, "notes": ["A learned potential took the relaxation's first steps, and DFT finished it. No distortion of lower symmetry was looked for, except any that an order of spins or orbitals brings, so the crystal may be unstable against one.", "The hull is built from a list of measured and predicted phases of these elements, in the same method. Most of those were relaxed by a learned potential and then loosely by DFT, which in a few left the potential's cell as it was.", "In our tests the cohesive energies of 22 transition metals missed by 0.4 eV per atom on average, and a compound carries its elements' errors in proportion.", "The states at the Fermi level are averaged over about 0.1 eV.", "A label such as Cu1 counts that element's sites, in the structure's order.", "The formation energy is relative to ferromagnetic bcc Fe and fcc Cu.", "r²SCAN puts the magnetic metals Cr, Fe and Co too low in energy beside many of their compounds, so one that has been made can seem unstable, most of all where that element is among its competing phases. In our tests, the formation energies of CoSb, Co₂P, Zr₂Co, HfCo₂, FeGe, FeSi and Cr₃Si lay about 0.1 to 0.2 eV per atom above measured ones, but those of Pt's alloys with Cr or Fe (CrPt₃, FePt, FePt₃ and Fe₃Pt) lay about as far below.", "r²SCAN can give a metal moments that are too large, or that the real one lacks, and can choose the wrong order."], "caution": "Some of these results are doubtful; see the notes after them.", "structure": {"cell": {"a": 2.522, "c": 7.311}, "sites": [["Fe", "1a", 0, 0, 0], ["Cu", "1b", 0, 0, 0.5], ["Cu", "2h", 0.5, 0.5, 0.2542]], "relaxed_in": "r²SCAN", "before_relaxation": {"source": "a calculated one from the Alexandria database", "space_group": "P4/mmm", "cell": {"a": 2.545, "c": 7.358}, "sites": [["Fe", "1a", 0, 0, 0], ["Cu", "1b", 0, 0, 0.5], ["Cu", "2h", 0.5, 0.5, 0.251]]}}, "values": {"formation_energy_eV_per_atom": 0.076, "energy_above_hull_meV_per_atom": 76, "cohesive_energy_eV_per_atom": 4.01, "band_gap_eV": 0.0, "states_at_fermi_level_per_eV_per_atom": 0.45, "unenhanced_sommerfeld_coefficient_mJ_per_K2_per_mol_of_atoms": 1.06, "density_g_per_cm3": 8.8, "volume_Å3_per_atom": 11.62, "magnetic_order": "antiferromagnetic", "kind_of_order_is_decided_in_this_method": false, "net_moment_μB_per_formula_unit": 0.0, "dimensions_of_bonding": 3, "is_polar": false, "nearest_neighbours_Å": {"Cu–Cu": 2.52, "Fe–Fe": 2.52}, "neighbours": {"Fe": "4 Fe at 2.52 Å and 8 Cu at 2.58 Å [cuboctahedron]", "Cu1": "12 Cu (4 at 2.52 and 8 at 2.53 Å) [cuboctahedron]", "Cu2": "8 Cu (4 at 2.52 and 4 at 2.53 Å) and 4 Fe at 2.58 Å [cuboctahedron]"}, "lowest_mixture_of_other_formulas": [{"formula": "Cu", "share_of_atoms": 0.75}, {"formula": "Fe", "share_of_atoms": 0.25}], "energy_above_that_mixture_meV_per_atom": 76}, "notes_on_the_results": {"notes": ["Another structure of this formula, one from the Materials Project in space group Cmmm, lies 25 meV per atom above the crystal.", "The magnetic order is undecided, since the lowest states are too close to rank with confidence."]}, "run_times": {"relaxation_and_ground_state": ["The learned potential PET-OMat, first guess at the structure, which DFT may not use (4 atoms): 9 s on 4 vCPUs (AMD EPYC).", "r²SCAN single point, 14 runs: from 5 s (4 atoms, 726 k-points, light settings) to 27 s (16 atoms, 196 k-points, spin-polarised, light settings) on 4 vCPUs (AMD EPYC), summing to 2.6 min.", "r²SCAN single point, 5 runs (spin-polarised): from 13 s (16 atoms, 250 k-points, light settings) to 18 s (8 atoms, 960 k-points) on 16 vCPUs (AMD EPYC), summing to 83 s.", "r²SCAN relaxation (4 atoms, 768 k-points, spin-polarised, 5 steps): 15 s on 4 vCPUs (AMD EPYC).", "r²SCAN relaxation, 4 runs (spin-polarised): from 23 s (8 atoms, 960 k-points, 4 steps) to 37 s (8 atoms, 2,166 k-points, 7 steps) on 16 vCPUs, summing to 1.8 min.", "r²SCAN single point with band energies (8 atoms, 2,166 k-points, bands at 238 k-points, spin-polarised): 25 s on 16 vCPUs (AMD EPYC).", "Together these used 70 vCPU-minutes."]}}